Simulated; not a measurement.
{"formula": "Zr6Pd7Ga16", "space_group": "Fm-3m", "property": "phonon spectrum", "method": {"name": "harmonic phonons by finite displacements in r²SCAN", "program": "Our DFT code for the forces and phonopy 4.13 for the interpolation, with our own scripts for the force constants and sums", "known_error": "In our tests of r²SCAN, 11 of 136 crystals with a measured structure had an imaginary mode, and in 7 crystals whose lowest mode was at 20i to 73i cm⁻¹, VASP's lay within 9 cm⁻¹ of it."}, "notes": ["The force constants are from frozen waves at 3 distinct wavevectors, on a superlattice that is at least 17 Å across.", "The electrons are smeared by 0.15 eV, which weakens any anomaly that comes from the Fermi surface.", "The zone's boundary is listed only where a wave doubles the cell.", "In a metal an imaginary mode can depend on the functional: in our test on a compound without moments, one of about 70i cm⁻¹ in r²SCAN was a real 75 in PBEsol.", "The k-points can move a metal's low modes far: in our tests a denser mesh raised one by half in one metal, and made a large imaginary one real in another.", "The dispersion's lines are in the reciprocal axes of the conventional cell, and run from Γ up to the wave that doubles the primitive cell. A point with * is interpolated, which is least sure for the lowest branches, and can make a real mode imaginary.", "A negative frequency is an imaginary one."], "caution": "Some of these results are doubtful; see the notes after them.", "structure": {"cell": {"a": 12.408}, "sites": [["Zr", "24e", 0.305, 0, 0], ["Pd", "4a", 0, 0, 0], ["Pd", "24d", 0, 0.25, 0.25], ["Ga", "32f", 0.1227, 0.1227, 0.1227], ["Ga", "32f", 0.3413, 0.3413, 0.3413]], "relaxed_in": "r²SCAN", "starting_structure": "a calculated one from the Materials Project"}, "values": {"has_imaginary_modes": true, "most_imaginary_frequency_cm-1": -44, "most_imaginary_at": "L", "highest_frequency_cm-1": 254, "optical_frequencies_at_gamma_cm-1": [39, 39, 39, 44, 45, 45, 45, 68, 68, 83, 83, 83, 87, 88, 88, 88, 98, 98, 102, 102, 102, 104, 104, 104, 112, 112, 112, 118, 118, 120, 120, 120, 127, 127, 127, 140, 140, 140, 147, 147, 147, 147, 149, 149, 150, 150, 150, 152, 152, 152, 158, 158, 158, 163, 174, 174, 174, 178, 178, 178, 189, 189, 193, 193, 193, 208, 208, 208, 221, 221, 229, 229, 229, 234, 234, 234, 244, 244, 245, 245, 245, 250, 250, 250], "frequencies_at_zone_boundary_cm-1": {"L": [-44, 12, 32, 32, 48, 49, 49, 60, 60, 66, 69, 69, 79, 79, 81, 82, 82, 90, 90, 91, 96, 96, 101, 105, 105, 111, 116, 116, 118, 120, 120, 120, 126, 128, 128, 130, 131, 131, 135, 139, 139, 141, 141, 143, 147, 149, 150, 150, 152, 153, 153, 157, 159, 159, 163, 164, 164, 166, 166, 169, 173, 175, 183, 183, 184, 193, 193, 195, 201, 201, 210, 217, 217, 225, 225, 232, 234, 234, 235, 243, 243, 247, 247, 248, 248, 253, 253], "X": [-41, -30, 31, 31, 41, 55, 55, 60, 67, 77, 77, 77, 77, 78, 78, 80, 86, 87, 90, 90, 90, 94, 94, 97, 100, 116, 117, 120, 122, 123, 124, 124, 127, 127, 129, 129, 134, 136, 137, 137, 137, 141, 142, 142, 143, 143, 148, 148, 152, 152, 153, 153, 153, 164, 164, 165, 165, 167, 171, 172, 172, 175, 179, 185, 185, 192, 197, 197, 199, 199, 201, 210, 226, 226, 227, 232, 235, 235, 237, 242, 242, 244, 247, 247, 251, 251, 254]}, "dispersion_cm-1": {"(ζ, 0, 0)": {"ζ = 0": [0, 0, 0, 39, 39, 39, 44, 45, 45, 45, 68, 68, 83, 83, 83, 87, 88, 88, 88, 98, 98, 102, 102, 102, 104, 104, 104, 112, 112, 112, 118, 118, 120, 120, 120, 127, 127, 127, 140, 140, 140, 147, 147, 147, 147, 149, 149, 150, 150, 150, 152, 152, 152, 158, 158, 158, 163, 174, 174, 174, 178, 178, 178, 189, 189, 193, 193, 193, 208, 208, 208, 221, 221, 229, 229, 229, 234, 234, 234, 244, 244, 245, 245, 245, 250, 250, 250], "ζ = 1/2*": [-17, 29, 29, 41, 45, 45, 53, 54, 57, 59, 59, 64, 74, 80, 80, 83, 83, 83, 92, 97, 97, 100, 100, 100, 100, 110, 112, 112, 113, 115, 117, 121, 125, 126, 126, 130, 130, 132, 139, 141, 141, 141, 145, 147, 147, 147, 149, 149, 150, 153, 156, 158, 158, 158, 158, 161, 161, 168, 171, 171, 177, 179, 179, 180, 183, 192, 194, 194, 206, 206, 209, 215, 223, 226, 227, 227, 234, 234, 237, 244, 244, 247, 248, 248, 249, 249, 250], "ζ = 1": [-41, -30, 31, 31, 41, 55, 55, 60, 67, 77, 77, 77, 77, 78, 78, 80, 86, 87, 90, 90, 90, 94, 94, 97, 100, 116, 117, 120, 122, 123, 124, 124, 127, 127, 129, 129, 134, 136, 137, 137, 137, 141, 142, 142, 143, 143, 148, 148, 152, 152, 153, 153, 153, 164, 164, 165, 165, 167, 171, 172, 172, 175, 179, 185, 185, 192, 197, 197, 199, 199, 201, 210, 226, 226, 227, 232, 235, 235, 237, 242, 242, 244, 247, 247, 251, 251, 254]}, "(ζ, ζ, 0)": {"ζ = 0": [0, 0, 0, 39, 39, 39, 44, 45, 45, 45, 68, 68, 83, 83, 83, 87, 88, 88, 88, 98, 98, 102, 102, 102, 104, 104, 104, 112, 112, 112, 118, 118, 120, 120, 120, 127, 127, 127, 140, 140, 140, 147, 147, 147, 147, 149, 149, 150, 150, 150, 152, 152, 152, 158, 158, 158, 163, 174, 174, 174, 178, 178, 178, 189, 189, 193, 193, 193, 208, 208, 208, 221, 221, 229, 229, 229, 234, 234, 234, 244, 244, 245, 245, 245, 250, 250, 250], "ζ = 1/2*": [-32, -23, 33, 46, 46, 52, 54, 55, 55, 66, 66, 71, 76, 78, 79, 81, 83, 89, 92, 93, 97, 98, 99, 100, 105, 109, 111, 114, 118, 122, 123, 123, 124, 126, 127, 131, 133, 134, 136, 137, 139, 142, 144, 145, 147, 147, 150, 152, 152, 153, 153, 155, 159, 161, 161, 162, 163, 166, 166, 169, 175, 175, 180, 181, 183, 193, 194, 194, 205, 205, 209, 218, 221, 225, 225, 228, 230, 233, 239, 245, 245, 246, 247, 247, 249, 251, 252], "ζ = 11/12*": [-41, -31, 31, 34, 42, 55, 56, 60, 66, 75, 76, 77, 77, 77, 77, 81, 87, 87, 89, 90, 91, 94, 95, 98, 99, 115, 117, 120, 122, 123, 124, 124, 127, 127, 130, 131, 134, 136, 137, 137, 137, 139, 142, 142, 142, 143, 148, 149, 151, 152, 153, 153, 153, 163, 164, 165, 165, 167, 171, 172, 172, 176, 179, 184, 185, 192, 196, 197, 199, 200, 203, 210, 225, 226, 227, 232, 232, 235, 239, 242, 243, 244, 247, 248, 251, 251, 254], "ζ = 1": [-41, -30, 31, 31, 41, 55, 55, 60, 67, 77, 77, 77, 77, 78, 78, 80, 86, 87, 90, 90, 90, 94, 94, 97, 100, 116, 117, 120, 122, 123, 124, 124, 127, 127, 129, 129, 134, 136, 137, 137, 137, 141, 142, 142, 143, 143, 148, 148, 152, 152, 153, 153, 153, 164, 164, 165, 165, 167, 171, 172, 172, 175, 179, 185, 185, 192, 197, 197, 199, 199, 201, 210, 226, 226, 227, 232, 235, 235, 237, 242, 242, 244, 247, 247, 251, 251, 254]}, "(ζ, ζ, ζ)": {"ζ = 0": [0, 0, 0, 39, 39, 39, 44, 45, 45, 45, 68, 68, 83, 83, 83, 87, 88, 88, 88, 98, 98, 102, 102, 102, 104, 104, 104, 112, 112, 112, 118, 118, 120, 120, 120, 127, 127, 127, 140, 140, 140, 147, 147, 147, 147, 149, 149, 150, 150, 150, 152, 152, 152, 158, 158, 158, 163, 174, 174, 174, 178, 178, 178, 189, 189, 193, 193, 193, 208, 208, 208, 221, 221, 229, 229, 229, 234, 234, 234, 244, 244, 245, 245, 245, 250, 250, 250], "ζ = 1/4*": [-4, 26, 26, 41, 44, 44, 44, 55, 55, 57, 66, 66, 68, 80, 80, 85, 86, 86, 95, 95, 96, 100, 100, 103, 108, 108, 108, 108, 110, 120, 121, 121, 122, 122, 123, 129, 130, 130, 140, 140, 140, 145, 145, 145, 148, 148, 149, 152, 152, 154, 155, 156, 156, 156, 158, 161, 161, 169, 169, 171, 176, 179, 179, 183, 185, 193, 193, 194, 206, 206, 209, 222, 222, 224, 224, 231, 234, 234, 235, 244, 244, 246, 248, 248, 249, 250, 250], "ζ = 1/2": [-44, 12, 32, 32, 48, 49, 49, 60, 60, 66, 69, 69, 79, 79, 81, 82, 82, 90, 90, 91, 96, 96, 101, 105, 105, 111, 116, 116, 118, 120, 120, 120, 126, 128, 128, 130, 131, 131, 135, 139, 139, 141, 141, 143, 147, 149, 150, 150, 152, 153, 153, 157, 159, 159, 163, 164, 164, 166, 166, 169, 173, 175, 183, 183, 184, 193, 193, 195, 201, 201, 210, 217, 217, 225, 225, 232, 234, 234, 235, 243, 243, 247, 247, 248, 248, 253, 253]}}, "density_of_states": {"bin_width_cm-1": 20, "percent_of_modes": [0, 2, 6, 7, 9, 7, 13, 15, 10, 6, 5, 8, 10], "percent_imaginary": 1.8}, "mean_frequency_cm-1": null, "zero_point_energy_meV_per_atom": null, "vibrational_entropy_J_per_K_mol_atoms": null, "isochoric_heat_capacity_J_per_K_mol_atoms": null}, "ground_state": {"method": "r²SCAN", "program": "our DFT code", "energy_above_hull_meV_per_atom": 50, "magnetic_order": "none"}, "notes_on_the_results": {"notes": ["The imaginary modes weren't calculated again with more k-points, although too few can make one where the bands are steep.", "There are imaginary modes at 2 of the 3 wavevectors that were calculated. The lowest calculated mode is 44i cm⁻¹ at L. It has 71% of its kinetic energy on Ga and 25% on Zr. Ga moves furthest. So the crystal, as calculated, would distort at 0 K, unless zero-point motion prevents it. Heat can make such a structure stable, which harmonic phonons can't show.", "The sums over the modes don't count as values, since they need every mode to be real. With every imaginary mode, which is 1.8% of all, taken as a real one of the same size, the sums over the zone give a mean frequency of 145 cm⁻¹, a zero-point energy of 27.0 meV per atom, and at 298 K an entropy of 37.3 and a heat capacity of 23.8 J/(K·mol of atoms)."]}, "run_times": {"this_property": ["Our DFT code, r²SCAN single point, 28 runs: from 23 s (29 atoms, 6×6×6 k-mesh) to 11 min (58 atoms, 108 k-points) on 16 vCPUs, summing to 2.1 h.", "phonopy, phonon spectrum and thermal properties from given force constants (29 atoms): 3 s on 4 vCPUs (AMD EPYC).", "phonopy, phonon density of states from given force constants (29 atoms): 3 s on 4 vCPUs (AMD EPYC).", "phonopy, phonon dispersion from given force constants (29 atoms): 2 s on 4 vCPUs (AMD EPYC).", "Together these used 33 vCPU-hours."]}}